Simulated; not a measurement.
{"formula": "La2Pt4GeSb3", "space_group": "P-4m2", "property": "Mössbauer parameters", "of": {"nucleus": "121Sb"}, "method": {"name": "r²SCAN", "program": "dft", "known_error": "In our tests its isomer shifts missed 16 measured ones by 0.5 mm/s on average, and its quadrupole couplings missed 83 measured ones of various elements, three of them Sb's, by 10% in the median."}, "notes": ["The parameters are for atoms at rest. Velocities are for the γ ray of 37.13 keV. The coupling is eQVzz, for the ground level's tabulated quadrupole moment Q of −543 mb (Stone, IAEA, INDC(NDS)-0833, 2021). A site's number counts its element's sites in the structure's order.", "The isomer shift is against InSb, from the density at the nucleus by a straight line that is fitted to the measured shifts of 16 sites. In our tests that line put InSb itself at +0.47 mm/s, and not at zero. How well it ranks similar crystals hasn't been tested.", "Spin–orbit coupling is left out, which can move the gradients at and beside Pt and Sb. In our tests it moved some heavy elements' by next to nothing, and Bi's in Bi₂Se₃ by over half."], "caution": "Some of these results are doubtful; see the notes after them.", "structure": {"cell": {"a": 4.614, "c": 10.378}, "sites": [["La", "2g", 0, 0.5, 0.2484], ["Pt", "1a", 0, 0, 0], ["Pt", "1b", 0.5, 0.5, 0], ["Pt", "2g", 0, 0.5, 0.6169], ["Ge", "1c", 0.5, 0.5, 0.5], ["Sb", "1d", 0, 0, 0.5], ["Sb", "2g", 0, 0.5, 0.8685]], "relaxed_in": "r²SCAN", "starting_structure": "a calculated one from the Alexandria database"}, "values": {"sites": {"Sb1": {"isomer_shift_mm_per_s": 1.18, "quadrupole_coupling_mm_per_s": 4.63, "Vzz_1e21_V_per_m2": -10.6, "asymmetry": 0, "Vzz_axis": "along c"}, "Sb2": {"isomer_shift_mm_per_s": 2.05, "quadrupole_coupling_mm_per_s": -0.62, "Vzz_1e21_V_per_m2": 1.41, "asymmetry": 0.75, "Vzz_axis": "along c (towards a neighbouring Pt)"}}, "mean_isomer_shift_mm_per_s": 1.76}, "ground_state": {"method": "r²SCAN", "program": "dft", "energy_above_hull_meV_per_atom": 30, "magnetic_order": "none"}, "notes_on_the_results": {"notes": ["At Sb2, a coarser mesh of k-points changes the quadrupole coupling by 0.03 mm/s.", "By Löwdin's projections, Sb1's valence shell holds 1.56 s and 3.37 p electrons, of which the p orbital along the axis of Vzz holds 1.22 electrons, and the two across it 1.07 each on average; Sb2's valence shell holds 1.55 s and 3.51 p electrons, of which the p orbital along the axis of Vzz holds 1.15 electrons, and the two across it 1.18 each on average. These counts move charge from anions to cations, so they compare only between sites with like neighbours, and to about 0.03 electron. In our tests an imbalance of under 0.2 electron followed the gradient poorly. In a few test crystals an s electron was worth about −19 mm/s of shift, and a p electron +1."]}, "run_times": {"this_property": ["r²SCAN single point with electric field gradients (10 atoms, 1,800 k-points): 28 s on 16 vCPUs (AMD EPYC).", "r²SCAN single point with electric field gradients (10 atoms, 800 k-points): 56 s on 4 vCPUs (AMD EPYC).", "r²SCAN single point (10 atoms, 384 k-points): 51 s on 4 vCPUs (AMD EPYC).", "Together these used 15 vCPU-minutes."]}}